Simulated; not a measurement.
{"formula": "BaSc4Si5O17", "space_group": "P2_1/m", "property": "surface energy and band edges", "of": {"face": "(0 0 1)", "termination": "2 O, with Ba (out of BaO2) at 0.24 Å, 2 O at 1.31 Å, 2 Si at 1.41 Å, Sc2O2 at 2.17 Å, 2 O at 2.35 Å, 2 O (out of BaO2) at 2.59 Å and Si at 3.16 Å beneath it as cut"}, "method": {"name": "r²SCAN on a slab, with HSE06 for the band edges that are marked so", "program": "dft", "known_error": "In our tests on ten faces, ionisation energies were on average 0.4 eV off in HSE06 and 0.8 in r²SCAN, and up to 1.1 and 1.7 too low (MgO), and seven faces' affinities 0.3 and 0.4 eV off on average, and up to 0.9 and 1.2; the surface energy is untested."}, "notes": ["The band edges are the crystal's own, and leave out the face's states in the gap.", "The cut isn't flat, but goes round some atoms.", "The cut breaks 11.6 Sc–O (2.05 to 2.19 Å) and 7.7 Ba–O (2.77 to 2.87 Å) bonds per nm², for the two new faces together.", "The slab is bare and stoichiometric. A learned potential (PET-OMat) chose its cut and starting positions, from which r²SCAN relaxed it, with its middle held. A reconstruction may have been missed.", "The remaining notes are on the crystal's structure and ground state.", "The gap in r²SCAN is typically 20 to 30% too narrow, by our tests."], "values": {"surface_energy_J_per_m2": 1.1, "ionisation_energy_eV": 7.42, "electron_affinity_eV": 2.42, "ionisation_energy_hse06_eV": 8.21, "electron_affinity_hse06_eV": 1.77, "gap_at_face_eV": 4.07, "filled_surface_states_above_valence_top_eV": 0.93, "tensile_surface_stress_averaged_over_directions_N_per_m": 1.6, "outer_atoms_move_out_from_slab_middle_A": {"O": -0.11}}, "structure": {"cell": {"a": 5.311, "b": 19.442, "c": 6.601, "beta": 107.36}, "sites": [["Ba", "2e", 0.2332, 0.25, 0.3081], ["Sc", "4f", 0.3062, 0.0372, 0.6131], ["Sc", "4f", 0.3615, 0.6597, 0.0348], ["Si", "2e", 0.0568, 0.25, 0.7724], ["Si", "4f", 0.1976, 0.063, 0.0885], ["Si", "4f", 0.2343, 0.6319, 0.5065], ["O", "2a", 0, 0, 0], ["O", "2e", 0.3616, 0.25, 0.9154], ["O", "2e", 0.8431, 0.25, 0.9033], ["O", "4f", 0.0145, 0.1833, 0.616], ["O", "4f", 0.0251, 0.1303, 0.0968], ["O", "4f", 0.0898, 0.5596, 0.5221], ["O", "4f", 0.3743, 0.0746, 0.9253], ["O", "4f", 0.3768, 0.6687, 0.73], ["O", "4f", 0.386, 0.036, 0.3191], ["O", "4f", 0.4296, 0.6274, 0.3568]], "relaxed_in": "r²SCAN", "starting_structure": "a guess, made by putting other elements into another crystal's structure, and relaxing or resizing it with learned potentials", "slab": {"atoms": 162, "thickness_A": 18.9, "surface_cell": {"a": 5.31, "b": 19.44, "gamma": 90.0}}}, "ground_state": {"method": "r²SCAN", "program": "dft", "energy_above_hull_meV_per_atom": 0, "magnetic_order": "none"}, "run_times": {"this_property": ["The learned potential PET-OMat, first guess at the structure, which DFT may not use (54 atoms): 12 s on 4 vCPUs (Intel Xeon).", "The learned potential PET-OMat, screening and relaxations of candidate slabs, 5 runs: from 9 s (at most 128 atoms) to 21 min (at most 200 atoms, 8 faces) on 16 vCPUs, summing to 45 min.", "r²SCAN relaxation in a fixed cell, 6 runs (cell with vacuum): from 45 s (108 atoms, 4 k-points, 6 steps) to 4.1 min (162 atoms, 3 k-points, 7 steps) on 16 vCPUs, summing to 10 min.", "r²SCAN single point, 15 runs: from 17 s (108 atoms, 18 k-points) to 12 min (216 atoms, 8 k-points, cell with vacuum) on 16 vCPUs, summing to 34 min.", "r²SCAN single point (216 atoms, 54 k-points, cell with vacuum): 20 min on 32 vCPUs (Intel Xeon).", "r²SCAN single point with band energies, 4 runs: from 12 s (54 atoms, 12 k-points, bands at 1 k-point) to 8.4 min (216 atoms, 8 k-points, bands at 10 k-points, cell with vacuum) on 16 vCPUs (Intel Xeon), summing to 20 min.", "r²SCAN single point with band energies (54 atoms, 10 k-points, bands at 1 k-point): 25 s on 4 vCPUs (Intel Xeon).", "HSE06 single point with band energies (54 atoms, 10 k-points, bands at 4 k-points): 31 s on 32 vCPUs (AMD EPYC).", "HSE06 single point, 3 runs (cell with vacuum): from 5.6 min (108 atoms, 4 k-points) to 8.8 min (108 atoms, 3 k-points) on 16 vCPUs (Intel Xeon), summing to 20 min.", "Together these used 46 vCPU-hours.", "These runs were for 4 cuts of its faces together."]}}